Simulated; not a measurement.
{"series": "exchange with a surface group, as the reaction changes (crystal: Ge; face: (111); cover of the other sites: Cl; at a surface Ge atom)", "what_changes": "the reaction", "about": "These values are gathered from the members' own records, and the series may have further members that aren't given here. A pair of members is compared in the methods that have both. The methods disagree on it if two put it in opposite orders, each by more than any stated margin, and it's otherwise too close to tell if one is within that margin. Signs are counted likewise. A percentage is null where the mean size is within the margin. Agreement between methods doesn't show that they're right.", "quantities": [{"quantity": "the barrier from the lowest earlier minimum on the surface to the saddle, in eV", "methods_and_checks": [{"for": ["AsH₃(g) + Cl* → AsH₂* + HCl(g)", "BH₃(g) + Cl* → BH₂* + HCl(g)", "GeH₄(g) + Cl* → H* + GeH₃Cl(g)", "H₂(g) + Cl* → H* + HCl(g)", "P(SiH₃)₃(g) + Cl* → P(SiH₃)₂* + SiH₃Cl(g)", "PH₃(g) + Cl* → PH₂* + HCl(g)", "SiH₂Cl₂(g) + Cl* → H* + SiHCl₃(g)", "SiH₄(g) + Cl* → H* + SiH₃Cl(g)", "SiH₄(g) + Cl* → SiH₃* + HCl(g)"], "about": "Plane-wave PAW DFT on slabs in the DFT code, with no zero-point terms. A learned potential proposed the structures, r²SCAN+rVV10 converged them, and any other method is a single point on those. This sort of step hasn't been checked against measurements. Where 17 of our saddles' energies from the gas were set against experiments, mostly for small molecules on silicon and metals, r²SCAN+rVV10 was off by 0.38 eV on average (70% of their mean size), and too low in 16. On the same structures the error was 0.30 eV (55%) in rev-vdW-DF2, 0.28 eV (51%) in RPBE. RPBE has no dispersion term, so can put a state that dispersion binds, as it does a large adsorbed molecule, far too high. The methods' agreement is therefore also counted without it. A value “on a cluster” is a hybrid's on the slab, corrected to the named method on a cluster that is cut from it, and so isn't independent of that hybrid's."}, {"for": ["GeH₄(g) + Cl* → GeH₃* + HCl(g)", "Ge₂H₆(g) + Cl* → GeH₃* + GeH₃Cl(g)", "Si₂H₆(g) + Cl* → SiH₃* + SiH₃Cl(g)"], "about": "Plane-wave PAW DFT on slabs in the DFT code, with no zero-point terms. A learned potential proposed the structures, r²SCAN+rVV10 converged them, and any other method is a single point on those. This sort of step hasn't been checked against measurements. Where 17 of our saddles' energies from the gas were set against experiments, mostly for small molecules on silicon and metals, r²SCAN+rVV10 was off by 0.38 eV on average (70% of their mean size), and too low in 16. On the same structures the error was 0.30 eV (55%) in rev-vdW-DF2, 0.28 eV (51%) in RPBE. RPBE has no dispersion term, so can put a state that dispersion binds, as it does a large adsorbed molecule, far too high. The methods' agreement is therefore also counted without it."}], "members": [{"member": "AsH₃(g) + Cl* → AsH₂* + HCl(g)", "r²SCAN+rVV10": 1.49, "CCSD(T) on a cluster": 1.66, "HSE06-D3(BJ)": 1.41, "rev-vdW-DF2": 1.48, "RPBE": 2.39, "ωB97M-V on a cluster": 1.68}, {"member": "BH₃(g) + Cl* → BH₂* + HCl(g)", "r²SCAN+rVV10": 1.91, "CCSD(T) on a cluster": 2.3, "HSE06-D3(BJ)": 1.99, "rev-vdW-DF2": 1.7, "RPBE": 1.81, "ωB97M-V on a cluster": 2.31}, {"member": "GeH₄(g) + Cl* → GeH₃* + HCl(g)", "note": "No path was found."}, {"member": "GeH₄(g) + Cl* → H* + GeH₃Cl(g)", "r²SCAN+rVV10": 1.79, "CCSD(T) on a cluster": 2.1, "HSE06-D3(BJ)": 1.79, "rev-vdW-DF2": 1.65, "RPBE": 2.22, "ωB97M-V on a cluster": 2.02}, {"member": "Ge₂H₆(g) + Cl* → GeH₃* + GeH₃Cl(g)", "note": "No path was found."}, {"member": "H₂(g) + Cl* → H* + HCl(g)", "r²SCAN+rVV10": 2.04, "CCSD(T) on a cluster": 2.39, "HSE06-D3(BJ)": 2.1, "rev-vdW-DF2": 1.95, "RPBE": 2.17, "ωB97M-V on a cluster": 2.31}, {"member": "P(SiH₃)₃(g) + Cl* → P(SiH₃)₂* + SiH₃Cl(g)", "note": "Only a part of the step has a saddle."}, {"member": "PH₃(g) + Cl* → PH₂* + HCl(g)", "note": "Only a later part of the step has a saddle."}, {"member": "SiH₂Cl₂(g) + Cl* → H* + SiHCl₃(g)", "r²SCAN+rVV10": 1.88, "CCSD(T) on a cluster": 2.22, "HSE06-D3(BJ)": 1.91, "rev-vdW-DF2": 1.77, "RPBE": 2.39, "ωB97M-V on a cluster": 2.14}, {"member": "SiH₄(g) + Cl* → H* + SiH₃Cl(g)", "r²SCAN+rVV10": 1.75, "CCSD(T) on a cluster": 2.05, "HSE06-D3(BJ)": 1.76, "rev-vdW-DF2": 1.64, "RPBE": 2.18, "ωB97M-V on a cluster": 1.97}, {"member": "SiH₄(g) + Cl* → SiH₃* + HCl(g)", "r²SCAN+rVV10": 2.41, "CCSD(T) on a cluster": 2.65, "HSE06-D3(BJ)": 2.4, "rev-vdW-DF2": 2.27, "RPBE": 3.11, "ωB97M-V on a cluster": 2.63}, {"member": "Si₂H₆(g) + Cl* → SiH₃* + SiH₃Cl(g)", "note": "No path was found."}], "agreement": {"margin": 0.03, "all methods but CCSD(T) on a cluster and RPBE and ωB97M-V on a cluster": {"on_each_member's_sign": {"agree": 7, "disagree": 0}, "on_each_pair's_order": {"agree": 19, "disagree": 1, "too_close_to_tell": 1}}, "all methods": {"on_each_member's_sign": {"agree": 7, "disagree": 0}, "on_each_pair's_order": {"agree": 8, "disagree": 9, "too_close_to_tell": 4}}, "HSE06-D3(BJ) against r²SCAN+rVV10": {"on_each_member's_sign": {"agree": 7, "disagree": 0}, "on_each_pair's_order": {"agree": 19, "disagree": 0, "too_close_to_tell": 2}, "mean_difference": 0.0129, "mean_absolute_difference_as_percent_of_the_mean_size": 2.0, "mean_absolute_difference_in_changes_between_members_as_percent_of_their_mean_size": 18.8}, "rev-vdW-DF2 against r²SCAN+rVV10": {"on_each_member's_sign": {"agree": 7, "disagree": 0}, "on_each_pair's_order": {"agree": 19, "disagree": 0, "too_close_to_tell": 2}, "mean_difference": -0.116, "mean_absolute_difference_as_percent_of_the_mean_size": 6.1, "mean_absolute_difference_in_changes_between_members_as_percent_of_their_mean_size": 21.1}, "CCSD(T) on a cluster against r²SCAN+rVV10": {"on_each_member's_sign": {"agree": 7, "disagree": 0}, "on_each_pair's_order": {"agree": 20, "disagree": 0, "too_close_to_tell": 1}, "mean_difference": 0.3, "mean_absolute_difference_as_percent_of_the_mean_size": 15.8, "mean_absolute_difference_in_changes_between_members_as_percent_of_their_mean_size": 26.6}, "RPBE against r²SCAN+rVV10": {"on_each_member's_sign": {"agree": 7, "disagree": 0}, "on_each_pair's_order": {"agree": 10, "disagree": 8, "too_close_to_tell": 3}, "mean_difference": 0.429, "mean_absolute_difference_as_percent_of_the_mean_size": 24.1, "mean_absolute_difference_in_changes_between_members_as_percent_of_their_mean_size": 122.0}, "ωB97M-V on a cluster against r²SCAN+rVV10": {"on_each_member's_sign": {"agree": 7, "disagree": 0}, "on_each_pair's_order": {"agree": 19, "disagree": 0, "too_close_to_tell": 2}, "mean_difference": 0.256, "mean_absolute_difference_as_percent_of_the_mean_size": 13.5, "mean_absolute_difference_in_changes_between_members_as_percent_of_their_mean_size": 22.3}}}, {"quantity": "the largest rise on the whole way from the reactants to the products, any desorption included, in eV", "methods_and_checks": [{"for": ["AsH₃(g) + Cl* → AsH₂* + HCl(g)", "BH₃(g) + Cl* → BH₂* + HCl(g)", "GeH₄(g) + Cl* → H* + GeH₃Cl(g)", "H₂(g) + Cl* → H* + HCl(g)", "P(SiH₃)₃(g) + Cl* → P(SiH₃)₂* + SiH₃Cl(g)", "PH₃(g) + Cl* → PH₂* + HCl(g)", "SiH₂Cl₂(g) + Cl* → H* + SiHCl₃(g)", "SiH₄(g) + Cl* → H* + SiH₃Cl(g)", "SiH₄(g) + Cl* → SiH₃* + HCl(g)"], "about": "Plane-wave PAW DFT on slabs in the DFT code, with no zero-point terms. A learned potential proposed the structures, r²SCAN+rVV10 converged them, and any other method is a single point on those. This sort of step hasn't been checked against measurements. Where 17 of our saddles' energies from the gas were set against experiments, mostly for small molecules on silicon and metals, r²SCAN+rVV10 was off by 0.38 eV on average (70% of their mean size), and too low in 16. On the same structures the error was 0.30 eV (55%) in rev-vdW-DF2, 0.28 eV (51%) in RPBE. RPBE has no dispersion term, so can put a state that dispersion binds, as it does a large adsorbed molecule, far too high. The methods' agreement is therefore also counted without it. A value “on a cluster” is a hybrid's on the slab, corrected to the named method on a cluster that is cut from it, and so isn't independent of that hybrid's."}, {"for": ["GeH₄(g) + Cl* → GeH₃* + HCl(g)", "Ge₂H₆(g) + Cl* → GeH₃* + GeH₃Cl(g)", "Si₂H₆(g) + Cl* → SiH₃* + SiH₃Cl(g)"], "about": "Plane-wave PAW DFT on slabs in the DFT code, with no zero-point terms. A learned potential proposed the structures, r²SCAN+rVV10 converged them, and any other method is a single point on those. This sort of step hasn't been checked against measurements. Where 17 of our saddles' energies from the gas were set against experiments, mostly for small molecules on silicon and metals, r²SCAN+rVV10 was off by 0.38 eV on average (70% of their mean size), and too low in 16. On the same structures the error was 0.30 eV (55%) in rev-vdW-DF2, 0.28 eV (51%) in RPBE. RPBE has no dispersion term, so can put a state that dispersion binds, as it does a large adsorbed molecule, far too high. The methods' agreement is therefore also counted without it."}], "members": [{"member": "AsH₃(g) + Cl* → AsH₂* + HCl(g)", "r²SCAN+rVV10": 1.49, "CCSD(T) on a cluster": 1.66, "HSE06-D3(BJ)": 1.41, "rev-vdW-DF2": 1.48, "RPBE": 2.45, "ωB97M-V on a cluster": 1.68}, {"member": "BH₃(g) + Cl* → BH₂* + HCl(g)", "r²SCAN+rVV10": 1.91, "CCSD(T) on a cluster": 2.3, "HSE06-D3(BJ)": 1.99, "rev-vdW-DF2": 1.7, "RPBE": 2.3, "ωB97M-V on a cluster": 2.31}, {"member": "GeH₄(g) + Cl* → GeH₃* + HCl(g)", "note": "No path was found."}, {"member": "GeH₄(g) + Cl* → H* + GeH₃Cl(g)", "r²SCAN+rVV10": 1.79, "CCSD(T) on a cluster": 2.1, "HSE06-D3(BJ)": 1.79, "rev-vdW-DF2": 1.65, "RPBE": 2.3, "ωB97M-V on a cluster": 2.02}, {"member": "Ge₂H₆(g) + Cl* → GeH₃* + GeH₃Cl(g)", "note": "No path was found."}, {"member": "H₂(g) + Cl* → H* + HCl(g)", "r²SCAN+rVV10": 2.04, "CCSD(T) on a cluster": 2.39, "HSE06-D3(BJ)": 2.1, "rev-vdW-DF2": 1.95, "RPBE": 2.17, "ωB97M-V on a cluster": 2.31}, {"member": "P(SiH₃)₃(g) + Cl* → P(SiH₃)₂* + SiH₃Cl(g)", "note": "Its own record lists a doubt. One of its bonds parts where no saddle was located, so its value may be too low.", "r²SCAN+rVV10": 1.89, "CCSD(T) on a cluster": 1.97, "HSE06-D3(BJ)": 1.76, "rev-vdW-DF2": 1.77, "RPBE": 3.49, "ωB97M-V on a cluster": 1.91}, {"member": "PH₃(g) + Cl* → PH₂* + HCl(g)", "note": "Only a later part of the step has a saddle."}, {"member": "SiH₂Cl₂(g) + Cl* → H* + SiHCl₃(g)", "r²SCAN+rVV10": 1.88, "CCSD(T) on a cluster": 2.22, "HSE06-D3(BJ)": 1.91, "rev-vdW-DF2": 1.77, "RPBE": 2.54, "ωB97M-V on a cluster": 2.14}, {"member": "SiH₄(g) + Cl* → H* + SiH₃Cl(g)", "r²SCAN+rVV10": 1.75, "CCSD(T) on a cluster": 2.05, "HSE06-D3(BJ)": 1.76, "rev-vdW-DF2": 1.64, "RPBE": 2.25, "ωB97M-V on a cluster": 1.97}, {"member": "SiH₄(g) + Cl* → SiH₃* + HCl(g)", "r²SCAN+rVV10": 2.41, "CCSD(T) on a cluster": 2.65, "HSE06-D3(BJ)": 2.4, "rev-vdW-DF2": 2.27, "RPBE": 3.17, "ωB97M-V on a cluster": 2.63}, {"member": "Si₂H₆(g) + Cl* → SiH₃* + SiH₃Cl(g)", "note": "No path was found."}], "agreement": {"margin": 0.03, "all methods but CCSD(T) on a cluster and RPBE and ωB97M-V on a cluster": {"on_each_member's_sign": {"agree": 8, "disagree": 0}, "on_each_pair's_order": {"agree": 22, "disagree": 2, "too_close_to_tell": 4}}, "all methods": {"on_each_member's_sign": {"agree": 8, "disagree": 0}, "on_each_pair's_order": {"agree": 11, "disagree": 15, "too_close_to_tell": 2}}, "HSE06-D3(BJ) against r²SCAN+rVV10": {"on_each_member's_sign": {"agree": 8, "disagree": 0}, "on_each_pair's_order": {"agree": 22, "disagree": 0, "too_close_to_tell": 6}, "mean_difference": -0.005, "mean_absolute_difference_as_percent_of_the_mean_size": 2.6, "mean_absolute_difference_in_changes_between_members_as_percent_of_their_mean_size": 27.8}, "rev-vdW-DF2 against r²SCAN+rVV10": {"on_each_member's_sign": {"agree": 8, "disagree": 0}, "on_each_pair's_order": {"agree": 24, "disagree": 0, "too_close_to_tell": 4}, "mean_difference": -0.116, "mean_absolute_difference_as_percent_of_the_mean_size": 6.1, "mean_absolute_difference_in_changes_between_members_as_percent_of_their_mean_size": 21.2}, "CCSD(T) on a cluster against r²SCAN+rVV10": {"on_each_member's_sign": {"agree": 8, "disagree": 0}, "on_each_pair's_order": {"agree": 23, "disagree": 2, "too_close_to_tell": 3}, "mean_difference": 0.272, "mean_absolute_difference_as_percent_of_the_mean_size": 14.4, "mean_absolute_difference_in_changes_between_members_as_percent_of_their_mean_size": 40.9}, "RPBE against r²SCAN+rVV10": {"on_each_member's_sign": {"agree": 8, "disagree": 0}, "on_each_pair's_order": {"agree": 14, "disagree": 10, "too_close_to_tell": 4}, "mean_difference": 0.689, "mean_absolute_difference_as_percent_of_the_mean_size": 36.3, "mean_absolute_difference_in_changes_between_members_as_percent_of_their_mean_size": 170.3}, "ωB97M-V on a cluster against r²SCAN+rVV10": {"on_each_member's_sign": {"agree": 8, "disagree": 0}, "on_each_pair's_order": {"agree": 22, "disagree": 2, "too_close_to_tell": 4}, "mean_difference": 0.226, "mean_absolute_difference_as_percent_of_the_mean_size": 11.9, "mean_absolute_difference_in_changes_between_members_as_percent_of_their_mean_size": 38.6}}}, {"quantity": "the saddle's energy from the gas, in eV", "methods_and_checks": [{"for": ["AsH₃(g) + Cl* → AsH₂* + HCl(g)", "BH₃(g) + Cl* → BH₂* + HCl(g)", "GeH₄(g) + Cl* → H* + GeH₃Cl(g)", "H₂(g) + Cl* → H* + HCl(g)", "P(SiH₃)₃(g) + Cl* → P(SiH₃)₂* + SiH₃Cl(g)", "PH₃(g) + Cl* → PH₂* + HCl(g)", "SiH₂Cl₂(g) + Cl* → H* + SiHCl₃(g)", "SiH₄(g) + Cl* → H* + SiH₃Cl(g)", "SiH₄(g) + Cl* → SiH₃* + HCl(g)"], "about": "Plane-wave PAW DFT on slabs in the DFT code, with no zero-point terms. A learned potential proposed the structures, r²SCAN+rVV10 converged them, and any other method is a single point on those. This sort of step hasn't been checked against measurements. Where 17 of our saddles' energies from the gas were set against experiments, mostly for small molecules on silicon and metals, r²SCAN+rVV10 was off by 0.38 eV on average (70% of their mean size), and too low in 16. On the same structures the error was 0.30 eV (55%) in rev-vdW-DF2, 0.28 eV (51%) in RPBE. RPBE has no dispersion term, so can put a state that dispersion binds, as it does a large adsorbed molecule, far too high. The methods' agreement is therefore also counted without it. A value “on a cluster” is a hybrid's on the slab, corrected to the named method on a cluster that is cut from it, and so isn't independent of that hybrid's."}, {"for": ["GeH₄(g) + Cl* → GeH₃* + HCl(g)", "Ge₂H₆(g) + Cl* → GeH₃* + GeH₃Cl(g)", "Si₂H₆(g) + Cl* → SiH₃* + SiH₃Cl(g)"], "about": "Plane-wave PAW DFT on slabs in the DFT code, with no zero-point terms. A learned potential proposed the structures, r²SCAN+rVV10 converged them, and any other method is a single point on those. This sort of step hasn't been checked against measurements. Where 17 of our saddles' energies from the gas were set against experiments, mostly for small molecules on silicon and metals, r²SCAN+rVV10 was off by 0.38 eV on average (70% of their mean size), and too low in 16. On the same structures the error was 0.30 eV (55%) in rev-vdW-DF2, 0.28 eV (51%) in RPBE. RPBE has no dispersion term, so can put a state that dispersion binds, as it does a large adsorbed molecule, far too high. The methods' agreement is therefore also counted without it."}], "members": [{"member": "AsH₃(g) + Cl* → AsH₂* + HCl(g)", "r²SCAN+rVV10": 1.39, "CCSD(T) on a cluster": 1.51, "HSE06-D3(BJ)": 1.25, "rev-vdW-DF2": 1.38, "RPBE": 2.45, "ωB97M-V on a cluster": 1.53}, {"member": "BH₃(g) + Cl* → BH₂* + HCl(g)", "r²SCAN+rVV10": 1.66, "CCSD(T) on a cluster": 2.16, "HSE06-D3(BJ)": 1.72, "rev-vdW-DF2": 1.48, "RPBE": 2.3, "ωB97M-V on a cluster": 2.09}, {"member": "GeH₄(g) + Cl* → GeH₃* + HCl(g)", "note": "No path was found."}, {"member": "GeH₄(g) + Cl* → H* + GeH₃Cl(g)", "r²SCAN+rVV10": 1.65, "CCSD(T) on a cluster": 1.92, "HSE06-D3(BJ)": 1.6, "rev-vdW-DF2": 1.52, "RPBE": 2.3, "ωB97M-V on a cluster": 1.85}, {"member": "Ge₂H₆(g) + Cl* → GeH₃* + GeH₃Cl(g)", "note": "No path was found."}, {"member": "H₂(g) + Cl* → H* + HCl(g)", "r²SCAN+rVV10": 2.01, "CCSD(T) on a cluster": 2.35, "HSE06-D3(BJ)": 2.05, "rev-vdW-DF2": 1.92, "RPBE": 2.18, "ωB97M-V on a cluster": 2.27}, {"member": "P(SiH₃)₃(g) + Cl* → P(SiH₃)₂* + SiH₃Cl(g)", "note": "Only a part of the step has a saddle."}, {"member": "PH₃(g) + Cl* → PH₂* + HCl(g)", "note": "Only a later part of the step has a saddle."}, {"member": "SiH₂Cl₂(g) + Cl* → H* + SiHCl₃(g)", "r²SCAN+rVV10": 1.64, "CCSD(T) on a cluster": 1.93, "HSE06-D3(BJ)": 1.61, "rev-vdW-DF2": 1.55, "RPBE": 2.54, "ωB97M-V on a cluster": 1.85}, {"member": "SiH₄(g) + Cl* → H* + SiH₃Cl(g)", "r²SCAN+rVV10": 1.61, "CCSD(T) on a cluster": 1.88, "HSE06-D3(BJ)": 1.58, "rev-vdW-DF2": 1.51, "RPBE": 2.25, "ωB97M-V on a cluster": 1.81}, {"member": "SiH₄(g) + Cl* → SiH₃* + HCl(g)", "r²SCAN+rVV10": 2.28, "CCSD(T) on a cluster": 2.48, "HSE06-D3(BJ)": 2.22, "rev-vdW-DF2": 2.14, "RPBE": 3.17, "ωB97M-V on a cluster": 2.47}, {"member": "Si₂H₆(g) + Cl* → SiH₃* + SiH₃Cl(g)", "note": "No path was found."}], "agreement": {"margin": 0.03, "all methods but CCSD(T) on a cluster and RPBE and ωB97M-V on a cluster": {"on_each_member's_sign": {"agree": 7, "disagree": 0}, "on_each_pair's_order": {"agree": 15, "disagree": 2, "too_close_to_tell": 4}}, "all methods": {"on_each_member's_sign": {"agree": 7, "disagree": 0}, "on_each_pair's_order": {"agree": 7, "disagree": 10, "too_close_to_tell": 4}}, "HSE06-D3(BJ) against r²SCAN+rVV10": {"on_each_member's_sign": {"agree": 7, "disagree": 0}, "on_each_pair's_order": {"agree": 16, "disagree": 0, "too_close_to_tell": 5}, "mean_difference": -0.03, "mean_absolute_difference_as_percent_of_the_mean_size": 3.3, "mean_absolute_difference_in_changes_between_members_as_percent_of_their_mean_size": 23.5}, "rev-vdW-DF2 against r²SCAN+rVV10": {"on_each_member's_sign": {"agree": 7, "disagree": 0}, "on_each_pair's_order": {"agree": 15, "disagree": 0, "too_close_to_tell": 6}, "mean_difference": -0.106, "mean_absolute_difference_as_percent_of_the_mean_size": 6.0, "mean_absolute_difference_in_changes_between_members_as_percent_of_their_mean_size": 18.6}, "CCSD(T) on a cluster against r²SCAN+rVV10": {"on_each_member's_sign": {"agree": 7, "disagree": 0}, "on_each_pair's_order": {"agree": 17, "disagree": 0, "too_close_to_tell": 4}, "mean_difference": 0.284, "mean_absolute_difference_as_percent_of_the_mean_size": 16.3, "mean_absolute_difference_in_changes_between_members_as_percent_of_their_mean_size": 41.3}, "RPBE against r²SCAN+rVV10": {"on_each_member's_sign": {"agree": 7, "disagree": 0}, "on_each_pair's_order": {"agree": 9, "disagree": 8, "too_close_to_tell": 4}, "mean_difference": 0.707, "mean_absolute_difference_as_percent_of_the_mean_size": 40.4, "mean_absolute_difference_in_changes_between_members_as_percent_of_their_mean_size": 98.6}, "ωB97M-V on a cluster against r²SCAN+rVV10": {"on_each_member's_sign": {"agree": 7, "disagree": 0}, "on_each_pair's_order": {"agree": 17, "disagree": 0, "too_close_to_tell": 4}, "mean_difference": 0.233, "mean_absolute_difference_as_percent_of_the_mean_size": 13.3, "mean_absolute_difference_in_changes_between_members_as_percent_of_their_mean_size": 29.2}}}, {"quantity": "the adsorption energy, in eV", "methods_and_checks": [{"for": ["AsH₃(g) + Cl* → AsH₂* + HCl(g)", "BH₃(g) + Cl* → BH₂* + HCl(g)", "GeH₄(g) + Cl* → H* + GeH₃Cl(g)", "H₂(g) + Cl* → H* + HCl(g)", "P(SiH₃)₃(g) + Cl* → P(SiH₃)₂* + SiH₃Cl(g)", "PH₃(g) + Cl* → PH₂* + HCl(g)", "SiH₂Cl₂(g) + Cl* → H* + SiHCl₃(g)", "SiH₄(g) + Cl* → H* + SiH₃Cl(g)", "SiH₄(g) + Cl* → SiH₃* + HCl(g)"], "about": "Plane-wave PAW DFT on slabs in the DFT code, with no zero-point terms. A learned potential proposed the structures, r²SCAN+rVV10 converged them, and any other method is a single point on those. This sort of step hasn't been checked against measurements. Where 17 of our saddles' energies from the gas were set against experiments, mostly for small molecules on silicon and metals, r²SCAN+rVV10 was off by 0.38 eV on average (70% of their mean size), and too low in 16. On the same structures the error was 0.30 eV (55%) in rev-vdW-DF2, 0.28 eV (51%) in RPBE. RPBE has no dispersion term, so can put a state that dispersion binds, as it does a large adsorbed molecule, far too high. The methods' agreement is therefore also counted without it. A value “on a cluster” is a hybrid's on the slab, corrected to the named method on a cluster that is cut from it, and so isn't independent of that hybrid's."}, {"for": ["GeH₄(g) + Cl* → GeH₃* + HCl(g)", "Si₂H₆(g) + Cl* → SiH₃* + SiH₃Cl(g)"], "about": "Plane-wave PAW DFT on slabs in the DFT code, with no zero-point terms. A learned potential proposed the structures, r²SCAN+rVV10 converged them, and any other method is a single point on those. This sort of step hasn't been checked against measurements. Where 17 of our saddles' energies from the gas were set against experiments, mostly for small molecules on silicon and metals, r²SCAN+rVV10 was off by 0.38 eV on average (70% of their mean size), and too low in 16. On the same structures the error was 0.30 eV (55%) in rev-vdW-DF2, 0.28 eV (51%) in RPBE. RPBE has no dispersion term, so can put a state that dispersion binds, as it does a large adsorbed molecule, far too high. The methods' agreement is therefore also counted without it."}], "members": [{"member": "AsH₃(g) + Cl* → AsH₂* + HCl(g)", "r²SCAN+rVV10": -0.1, "CCSD(T) on a cluster": -0.15, "HSE06-D3(BJ)": -0.16, "rev-vdW-DF2": -0.1, "RPBE": 0.06, "ωB97M-V on a cluster": -0.15}, {"member": "BH₃(g) + Cl* → BH₂* + HCl(g)", "r²SCAN+rVV10": -0.25, "CCSD(T) on a cluster": -0.14, "HSE06-D3(BJ)": -0.27, "rev-vdW-DF2": -0.22, "RPBE": 0.49, "ωB97M-V on a cluster": -0.21}, {"member": "GeH₄(g) + Cl* → GeH₃* + HCl(g)", "r²SCAN+rVV10": -0.14, "HSE06-D3(BJ)": -0.19, "rev-vdW-DF2": -0.13, "RPBE": 0.08}, {"member": "GeH₄(g) + Cl* → H* + GeH₃Cl(g)", "r²SCAN+rVV10": -0.14, "CCSD(T) on a cluster": -0.18, "HSE06-D3(BJ)": -0.19, "rev-vdW-DF2": -0.13, "RPBE": 0.07, "ωB97M-V on a cluster": -0.18}, {"member": "H₂(g) + Cl* → H* + HCl(g)", "r²SCAN+rVV10": -0.02, "CCSD(T) on a cluster": -0.04, "HSE06-D3(BJ)": -0.04, "rev-vdW-DF2": -0.03, "RPBE": 0.01, "ωB97M-V on a cluster": -0.04}, {"member": "P(SiH₃)₃(g) + Cl* → P(SiH₃)₂* + SiH₃Cl(g)", "note": "Its own record lists a doubt.", "r²SCAN+rVV10": -0.31, "CCSD(T) on a cluster": -0.41, "HSE06-D3(BJ)": -0.43, "rev-vdW-DF2": -0.31, "RPBE": 0.18, "ωB97M-V on a cluster": -0.4}, {"member": "PH₃(g) + Cl* → PH₂* + HCl(g)", "note": "Its own record lists a doubt. Its path starts with one bond already parted, for which no saddle was located.", "r²SCAN+rVV10": -0.11, "CCSD(T) on a cluster": -0.15, "HSE06-D3(BJ)": -0.16, "rev-vdW-DF2": -0.11, "RPBE": 0.06, "ωB97M-V on a cluster": -0.15}, {"member": "SiH₂Cl₂(g) + Cl* → H* + SiHCl₃(g)", "r²SCAN+rVV10": -0.24, "CCSD(T) on a cluster": -0.29, "HSE06-D3(BJ)": -0.3, "rev-vdW-DF2": -0.22, "RPBE": 0.14, "ωB97M-V on a cluster": -0.29}, {"member": "SiH₄(g) + Cl* → H* + SiH₃Cl(g)", "r²SCAN+rVV10": -0.13, "CCSD(T) on a cluster": -0.17, "HSE06-D3(BJ)": -0.18, "rev-vdW-DF2": -0.13, "RPBE": 0.07, "ωB97M-V on a cluster": -0.16}, {"member": "SiH₄(g) + Cl* → SiH₃* + HCl(g)", "r²SCAN+rVV10": -0.13, "CCSD(T) on a cluster": -0.17, "HSE06-D3(BJ)": -0.18, "rev-vdW-DF2": -0.13, "RPBE": 0.07, "ωB97M-V on a cluster": -0.16}, {"member": "Si₂H₆(g) + Cl* → SiH₃* + SiH₃Cl(g)", "r²SCAN+rVV10": -0.18, "HSE06-D3(BJ)": -0.25, "rev-vdW-DF2": -0.18, "RPBE": 0.17}], "agreement": {"margin": 0.03, "all methods but CCSD(T) on a cluster and RPBE and ωB97M-V on a cluster": {"on_each_member's_sign": {"agree": 10, "disagree": 0, "too_close_to_tell": 1}, "on_each_pair's_order": {"agree": 38, "disagree": 0, "too_close_to_tell": 17}}, "all methods": {"on_each_member's_sign": {"agree": 0, "disagree": 10, "too_close_to_tell": 1}, "on_each_pair's_order": {"agree": 1, "disagree": 36, "too_close_to_tell": 18}}, "HSE06-D3(BJ) against r²SCAN+rVV10": {"on_each_member's_sign": {"agree": 10, "disagree": 0, "too_close_to_tell": 1}, "on_each_pair's_order": {"agree": 38, "disagree": 0, "too_close_to_tell": 17}, "mean_difference": -0.0545, "mean_absolute_difference_as_percent_of_the_mean_size": 34.3, "mean_absolute_difference_in_changes_between_members_as_percent_of_their_mean_size": 29.4}, "rev-vdW-DF2 against r²SCAN+rVV10": {"on_each_member's_sign": {"agree": 10, "disagree": 0, "too_close_to_tell": 1}, "on_each_pair's_order": {"agree": 39, "disagree": 0, "too_close_to_tell": 16}, "mean_difference": 0.00545, "mean_absolute_difference_as_percent_of_the_mean_size": 4.6, "mean_absolute_difference_in_changes_between_members_as_percent_of_their_mean_size": 12.9}, "RPBE against r²SCAN+rVV10": {"on_each_member's_sign": {"agree": 0, "disagree": 10, "too_close_to_tell": 1}, "on_each_pair's_order": {"agree": 1, "disagree": 36, "too_close_to_tell": 18}, "mean_difference": 0.286, "mean_absolute_difference_as_percent_of_the_mean_size": 180.0, "mean_absolute_difference_in_changes_between_members_as_percent_of_their_mean_size": 228.2}, "CCSD(T) on a cluster against r²SCAN+rVV10": {"on_each_member's_sign": {"agree": 8, "disagree": 0, "too_close_to_tell": 1}, "on_each_pair's_order": {"agree": 20, "disagree": 1, "too_close_to_tell": 15}, "mean_difference": -0.03, "mean_absolute_difference_as_percent_of_the_mean_size": 34.3, "mean_absolute_difference_in_changes_between_members_as_percent_of_their_mean_size": 50.5}, "ωB97M-V on a cluster against r²SCAN+rVV10": {"on_each_member's_sign": {"agree": 8, "disagree": 0, "too_close_to_tell": 1}, "on_each_pair's_order": {"agree": 24, "disagree": 0, "too_close_to_tell": 12}, "mean_difference": -0.0344, "mean_absolute_difference_as_percent_of_the_mean_size": 27.3, "mean_absolute_difference_in_changes_between_members_as_percent_of_their_mean_size": 35.1}}}, {"quantity": "the reaction energy, in eV", "methods_and_checks": [{"for": ["AsH₃(g) + Cl* → AsH₂* + HCl(g)", "BH₃(g) + Cl* → BH₂* + HCl(g)", "GeH₄(g) + Cl* → H* + GeH₃Cl(g)", "H₂(g) + Cl* → H* + HCl(g)", "P(SiH₃)₃(g) + Cl* → P(SiH₃)₂* + SiH₃Cl(g)", "PH₃(g) + Cl* → PH₂* + HCl(g)", "SiH₂Cl₂(g) + Cl* → H* + SiHCl₃(g)", "SiH₄(g) + Cl* → H* + SiH₃Cl(g)", "SiH₄(g) + Cl* → SiH₃* + HCl(g)"], "about": "Plane-wave PAW DFT on slabs in the DFT code, with no zero-point terms. A learned potential proposed the structures, r²SCAN+rVV10 converged them, and any other method is a single point on those. This sort of step hasn't been checked against measurements. Where 17 of our saddles' energies from the gas were set against experiments, mostly for small molecules on silicon and metals, r²SCAN+rVV10 was off by 0.38 eV on average (70% of their mean size), and too low in 16. On the same structures the error was 0.30 eV (55%) in rev-vdW-DF2, 0.28 eV (51%) in RPBE. RPBE has no dispersion term, so can put a state that dispersion binds, as it does a large adsorbed molecule, far too high. The methods' agreement is therefore also counted without it. A value “on a cluster” is a hybrid's on the slab, corrected to the named method on a cluster that is cut from it, and so isn't independent of that hybrid's."}, {"for": ["GeH₄(g) + Cl* → GeH₃* + HCl(g)", "Ge₂H₆(g) + Cl* → GeH₃* + GeH₃Cl(g)", "Si₂H₆(g) + Cl* → SiH₃* + SiH₃Cl(g)"], "about": "Plane-wave PAW DFT on slabs in the DFT code, with no zero-point terms. A learned potential proposed the structures, r²SCAN+rVV10 converged them, and any other method is a single point on those. This sort of step hasn't been checked against measurements. Where 17 of our saddles' energies from the gas were set against experiments, mostly for small molecules on silicon and metals, r²SCAN+rVV10 was off by 0.38 eV on average (70% of their mean size), and too low in 16. On the same structures the error was 0.30 eV (55%) in rev-vdW-DF2, 0.28 eV (51%) in RPBE. RPBE has no dispersion term, so can put a state that dispersion binds, as it does a large adsorbed molecule, far too high. The methods' agreement is therefore also counted without it."}], "members": [{"member": "AsH₃(g) + Cl* → AsH₂* + HCl(g)", "r²SCAN+rVV10": -0.07, "CCSD(T) on a cluster": -0.22, "HSE06-D3(BJ)": -0.24, "rev-vdW-DF2": -0.11, "RPBE": 0.08, "ωB97M-V on a cluster": -0.15}, {"member": "BH₃(g) + Cl* → BH₂* + HCl(g)", "r²SCAN+rVV10": 0.31, "CCSD(T) on a cluster": 0.39, "HSE06-D3(BJ)": 0.29, "rev-vdW-DF2": 0.17, "RPBE": 0.22, "ωB97M-V on a cluster": 0.43}, {"member": "GeH₄(g) + Cl* → GeH₃* + HCl(g)", "r²SCAN+rVV10": 0.01, "HSE06-D3(BJ)": -0.14, "rev-vdW-DF2": -0.03, "RPBE": 0.16}, {"member": "GeH₄(g) + Cl* → H* + GeH₃Cl(g)", "r²SCAN+rVV10": 0.01, "CCSD(T) on a cluster": 0.01, "HSE06-D3(BJ)": 0.03, "rev-vdW-DF2": 0.04, "RPBE": -0.19, "ωB97M-V on a cluster": 0.01}, {"member": "Ge₂H₆(g) + Cl* → GeH₃* + GeH₃Cl(g)", "r²SCAN+rVV10": -0.37, "HSE06-D3(BJ)": -0.47, "rev-vdW-DF2": -0.38, "RPBE": -0.18}, {"member": "H₂(g) + Cl* → H* + HCl(g)", "r²SCAN+rVV10": 0.54, "CCSD(T) on a cluster": 0.47, "HSE06-D3(BJ)": 0.5, "rev-vdW-DF2": 0.56, "RPBE": 0.26, "ωB97M-V on a cluster": 0.49}, {"member": "P(SiH₃)₃(g) + Cl* → P(SiH₃)₂* + SiH₃Cl(g)", "note": "Its own record lists a doubt.", "r²SCAN+rVV10": 0.01, "CCSD(T) on a cluster": -0.17, "HSE06-D3(BJ)": -0.14, "rev-vdW-DF2": -0.03, "RPBE": 0.8, "ωB97M-V on a cluster": -0.12}, {"member": "PH₃(g) + Cl* → PH₂* + HCl(g)", "note": "Its own record lists a doubt.", "r²SCAN+rVV10": 0.13, "CCSD(T) on a cluster": 0.03, "HSE06-D3(BJ)": 0.01, "rev-vdW-DF2": 0.09, "RPBE": 0.25, "ωB97M-V on a cluster": 0.09}, {"member": "SiH₂Cl₂(g) + Cl* → H* + SiHCl₃(g)", "r²SCAN+rVV10": -0.34, "CCSD(T) on a cluster": -0.32, "HSE06-D3(BJ)": -0.28, "rev-vdW-DF2": -0.27, "RPBE": -0.45, "ωB97M-V on a cluster": -0.31}, {"member": "SiH₄(g) + Cl* → H* + SiH₃Cl(g)", "r²SCAN+rVV10": -0.26, "CCSD(T) on a cluster": -0.26, "HSE06-D3(BJ)": -0.22, "rev-vdW-DF2": -0.2, "RPBE": -0.42, "ωB97M-V on a cluster": -0.25}, {"member": "SiH₄(g) + Cl* → SiH₃* + HCl(g)", "r²SCAN+rVV10": 0.16, "CCSD(T) on a cluster": 0.05, "HSE06-D3(BJ)": 0.01, "rev-vdW-DF2": 0.13, "RPBE": 0.29, "ωB97M-V on a cluster": 0.12}, {"member": "Si₂H₆(g) + Cl* → SiH₃* + SiH₃Cl(g)", "r²SCAN+rVV10": -0.76, "HSE06-D3(BJ)": -0.81, "rev-vdW-DF2": -0.74, "RPBE": -0.52}], "agreement": {"margin": 0.03, "all methods but CCSD(T) on a cluster and RPBE and ωB97M-V on a cluster": {"on_each_member's_sign": {"agree": 7, "disagree": 0, "too_close_to_tell": 5}, "on_each_pair's_order": {"agree": 58, "disagree": 0, "too_close_to_tell": 8}}, "all methods": {"on_each_member's_sign": {"agree": 6, "disagree": 4, "too_close_to_tell": 2}, "on_each_pair's_order": {"agree": 45, "disagree": 10, "too_close_to_tell": 11}}, "HSE06-D3(BJ) against r²SCAN+rVV10": {"on_each_member's_sign": {"agree": 7, "disagree": 0, "too_close_to_tell": 5}, "on_each_pair's_order": {"agree": 58, "disagree": 0, "too_close_to_tell": 8}, "mean_difference": -0.0692, "mean_absolute_difference_as_percent_of_the_mean_size": 36.0, "mean_absolute_difference_in_changes_between_members_as_percent_of_their_mean_size": 24.4}, "rev-vdW-DF2 against r²SCAN+rVV10": {"on_each_member's_sign": {"agree": 9, "disagree": 0, "too_close_to_tell": 3}, "on_each_pair's_order": {"agree": 61, "disagree": 0, "too_close_to_tell": 5}, "mean_difference": -0.0117, "mean_absolute_difference_as_percent_of_the_mean_size": 18.2, "mean_absolute_difference_in_changes_between_members_as_percent_of_their_mean_size": 16.1}, "RPBE against r²SCAN+rVV10": {"on_each_member's_sign": {"agree": 8, "disagree": 1, "too_close_to_tell": 3}, "on_each_pair's_order": {"agree": 49, "disagree": 7, "too_close_to_tell": 10}, "mean_difference": 0.0775, "mean_absolute_difference_as_percent_of_the_mean_size": 87.9, "mean_absolute_difference_in_changes_between_members_as_percent_of_their_mean_size": 77.4}, "CCSD(T) on a cluster against r²SCAN+rVV10": {"on_each_member's_sign": {"agree": 6, "disagree": 0, "too_close_to_tell": 3}, "on_each_pair's_order": {"agree": 33, "disagree": 0, "too_close_to_tell": 3}, "mean_difference": -0.0567, "mean_absolute_difference_as_percent_of_the_mean_size": 38.8, "mean_absolute_difference_in_changes_between_members_as_percent_of_their_mean_size": 32.2}, "ωB97M-V on a cluster against r²SCAN+rVV10": {"on_each_member's_sign": {"agree": 7, "disagree": 0, "too_close_to_tell": 2}, "on_each_pair's_order": {"agree": 33, "disagree": 0, "too_close_to_tell": 3}, "mean_difference": -0.02, "mean_absolute_difference_as_percent_of_the_mean_size": 27.3, "mean_absolute_difference_in_changes_between_members_as_percent_of_their_mean_size": 25.6}}}]}